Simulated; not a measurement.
{"formula": "Y3Zn", "space_group": "Cmcm", "property": "Bader charges", "method": {"name": "r²SCAN, with Bader's analysis of the density", "program": "our DFT code", "known_error": "In our tests on over 100 crystals, our DFT code's and VASP's mean charges of an element differed by 0.01 e in the median, and by about 0.3 e at most, in perchlorates, where our DFT code's match a calculation with all the electrons."}, "notes": ["A Bader charge is not an oxidation state: in a salt it's usually smaller, and in an alloy it also counts how the atoms share the space.", "Our own script averages the atoms' charges, and gives any maximum of the density on a bond between two like atoms of a non-metal or metalloid to those atoms.", "Electrons between the atoms, as in an electride, count as an atom's unless the density has a maximum there.", "The remaining notes are on the crystal's structure and ground state.", "r²SCAN can give a metal moments that are too large, or that the real one lacks, and can choose the wrong order."], "caution": "Some of these results are doubtful; see the notes after them.", "values": {"mean_charges_e": {"Y": null, "Zn": -2.21}, "mean_basin_volumes_Å3": {"Y": 24.6, "Zn": 35.7}, "electrons_outside_the_atoms_per_formula_unit": null}, "structure": {"cell": {"a": 3.714, "b": 12.71, "c": 9.698}, "sites": [["Y", "4c", 0, 0.0628, 0.25], ["Y", "8f", 0, 0.3664, 0.0557], ["Zn", "4c", 0, 0.7495, 0.25]], "relaxed_in": "r²SCAN", "starting_structure": "a calculated one from the Alexandria database"}, "ground_state": {"method": "r²SCAN", "program": "our DFT code", "energy_above_hull_meV_per_atom": 31, "magnetic_order": "antiferromagnetic"}, "notes_on_the_results": {"notes": ["The density has maxima away from the nuclei, whose 0.48 electrons per formula unit belong to no atom.", "Some are so faint that a small change of the density could remove them. Y has +0.89 e with them and about +0.74 without, so its charge is not settled.", "The basins leave out 4% of the cell, where the density is under 0.001 electrons per bohr³ or belongs to no atom."]}, "run_times": {"this_property": ["Our DFT code, r²SCAN single point with Bader charges (8 atoms, 432 k-points, spin-polarised): 92 s on 16 vCPUs (Intel Xeon)."]}}